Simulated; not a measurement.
{"step": "CH3N(CH3)CH2CHNCH3* → CH3N(CH3)CH2CNCH3* + H*", "face": "CoSi₂(111)", "about": "Part of a network of reactions for the thermal atomic layer deposition of CoSi2 on itself. The slab was cut from the crystal at rev-vdW-DF2's lattice (a = 5.349 Å), and is 10.7 Å thick, with its lowest 50% of atoms held and Si outermost. In rev-vdW-DF2 it had the lowest surface energy of 18 endings of 9 low-index faces that aren't polar, each in its smallest cell, at chemical potentials midway between those of the film's equilibria with its two neighbouring solids. In rev-vdW-DF2's tests of this slab with Cl, CO and an adatom, a finer k-mesh than the energies' moved an energy of adsorption by up to 0.02 eV (1.6%), a wider cell (where the site was the same) by 0.01 eV (1.2%), and more held layers by 0.09 eV (7.5%), where the percentages are of those energies' mean size.", "method": "Plane-wave PAW DFT in our DFT code. rev-vdW-DF2 made the structures and vibrations, from starts that learned potentials proposed, and r²SCAN+rVV10, optB88-vdW and RPBE are single points on those structures. optB88-vdW is close kin to rev-vdW-DF2, so their agreement shows little, and RPBE has no dispersion, so it binds large fragments too weakly. A star marks what is adsorbed. Each fragment is alone in its cell on a clean face, where a film that grows is crowded and rough. Energies are electronic, with no zero-point energy unless they say so. The slab is Co36Si72, with its lowest 54 atoms held, in a cell of 1.12 nm² by 27.5 Å, with a dipole correction. Its k-mesh is 2×2 shifted for structures and 3×3 shifted for energies, which are extrapolated from a Gaussian smearing of 0.2 eV. Each energy had a search for lower electronic states. rev-vdW-DF2's also tested for a magnet, and the other methods have spin only where it found one. Wavenumbers are with the slab held still, so by the reduced mass the stretch of a bond to one of its atoms is too low, by up to about half where that atom is much the lighter. Reactants and products are each at their lowest found, and apart, from runs that aren't among those timed here. Free molecules and solids were relaxed in rev-vdW-DF2 too, in cells and meshes of their own, and each method has one cutoff for them and the slab. Atoms count as bonded within 1.22 times the sum of their covalent radii plus 0.1 Å, and hollows of different stacking aren't told apart.", "search": "The learned potential PET-MAD began 18 scans and 40 guesses with the bonds half made, and refined the lowest, which it also tried at 24 other places. Another learned potential climbed from 32 copies of the lowest tops. DFT tried 2 of the lowest paths, and a lower one may exist. Moves between sites and conformers are taken to be faster than the step. One calculator jumped between all these structures, which is the likely cause of any warning on its trajectory's energy.", "known_errors": ["Against 15 barriers of small molecules on Ru, Rh, Ir and NiAl, derived from measurements (three are those of functionals that match molecular beams, one of them RPBE), the mean absolute error was 0.41 eV (46% of the mean size) in rev-vdW-DF2, 0.50 (55%) in r²SCAN+rVV10, 0.35 (39%) in optB88-vdW and 0.16 (18%) in RPBE. On average rev-vdW-DF2 put the 7 from the gas 0.56 eV (77%) too low, the 5 splittings on the surface 0.29 eV (31%) too low and the 3 recombinations 0.28 eV (22%) too high. In rev-vdW-DF2, 29 differences between them of over 0.2 eV (0.87 on average) were 58% off, and 86% had the right sign. So rev-vdW-DF2 missed our pass mark (0.2 eV and 25%, with differences under 50% off and 85% right in sign). RPBE met it. Trends between faces are barely tested. No measured case had a halogen, a precursor or a large ligand, or was on Mo or a silicide.", "A random 162 steps were searched again on PET-MAD alone, about three times as hard and from another seed. In rev-vdW-DF2 its top was over 0.1 eV lower (about 14% of a typical barrier) in 24, and that much higher in 11. Only 10 of the lower ones were converged saddles that lead to the products, and those were at most 0.5 eV lower.", "As a test of the program alone, VASP made r²SCAN+rVV10 single points on the same structures for 1099 steps of smaller fragments without spin. Its barriers differed from our DFT code's by a mean 0.004 eV (0.6% of their mean size), and by at most 0.03."], "outcome": "The top is a saddle that was converged on DFT's forces, with a negative curvature along its mode. DFT relaxations from its two sides gave the structures before and after it. Those could stop at 0.05 eV/Å, so either may be a shelf and no true minimum.", "top_above_the_reactants_eV": {"rev-vdW-DF2": 0.42, "r²SCAN+rVV10": 0.39, "optB88-vdW": 0.46, "RPBE": 0.46, "range": "0.07 eV, 16% of their mean size (0.07 eV without RPBE)"}, "top_above_the_free_molecule_eV": {"rev-vdW-DF2": -1.65, "r²SCAN+rVV10": -2.07, "optB88-vdW": -1.58, "RPBE": 0.11, "range": "2.18 eV, 161% of their mean size (0.49 eV without RPBE)", "signs": "differ, but only by RPBE's"}, "reaction_energy_eV": {"rev-vdW-DF2": -0.23, "r²SCAN+rVV10": -0.27, "optB88-vdW": -0.2, "RPBE": -0.18, "range": "0.09 eV, 41% of their mean size (0.07 eV without RPBE)", "signs": "agree"}, "rates": {"about": "By transition-state theory, at kT/h over the highest in free energy of the top and the two sides, with no tunnelling, diffusion or count of equivalent paths. Where two fragments meet, a constant is per site, and is to be multiplied by both coverages. The adsorbate's atoms vibrate harmonically on a rigid slab, with imaginary modes and those under 50 cm⁻¹ raised to that, which understates the entropy of what is loosely bound.", "°C": [200, 300, 400], "forward": {"rev-vdW-DF2_zero_point_change_to_the_top_eV": -0.13, "rev-vdW-DF2_prefactor_over_the_top_at_300_°C_per_s": "8.9e+12", "log10_rate_constant_per_s": {"rev-vdW-DF2": [9.8, 10.4, 10.9], "r²SCAN+rVV10": [10.2, 10.7, 11.1], "optB88-vdW": [9.4, 10.1, 10.6], "RPBE": [9.4, 10.0, 10.5], "range": [0.8, 0.7, 0.6], "range_without_RPBE": [0.8, 0.6, 0.5]}}, "backward": {"rev-vdW-DF2_zero_point_change_to_the_top_eV": 0.0, "rev-vdW-DF2_prefactor_over_the_top_at_300_°C_per_s": "1.1e+13", "log10_rate_constant_per_s": {"rev-vdW-DF2": [6.1, 7.4, 8.2], "r²SCAN+rVV10": [6.0, 7.3, 8.2], "optB88-vdW": [6.1, 7.3, 8.2], "RPBE": [6.2, 7.5, 8.3], "range": [0.2, 0.2, 0.1], "range_without_RPBE": [0.1, 0.1, 0.0]}}, "from_the_gas": {"about": "Of an ideal gas that is trapped at every collision, and then either leaves or takes this step, on 15 sites a nm².", "collisions_per_site_and_s_at_10_Pa": [8100.0, 7300.0, 6800.0], "log10_chance_per_collision": {"rev-vdW-DF2": [0.0, 0.0, 0.0], "r²SCAN+rVV10": [0.0, 0.0, 0.0], "optB88-vdW": [0.0, 0.0, 0.0], "RPBE": [-7.7, -7.5, -7.3], "range": [7.7, 7.5, 7.3], "range_without_RPBE": [0.0, 0.0, 0.0]}}}, "in_rev-vdW-DF2": {"apart": {"CH3N(CH3)CH2CHNCH3*": "N to 1 Si (×2); C to 1 Co", "CH3N(CH3)CH2CNCH3*": "N to 1 Si (×2); C to 1 Co and 1 Si", "H*": "H to 1 Co and 1 Si"}, "along_the_path": {"before": {"eV_against_the_top_on_the_structures_mesh": -0.42, "parting_C6–H7_Å": 1.12, "bonded": "N to 1 Si (×2); C to 1 Co"}, "top": {"eV_against_the_top_on_the_structures_mesh": 0.0, "parting_C6–H7_Å": 1.57, "bonded": "N to 1 Si (×2); C to 1 Co and 1 Si; H to 1 Si"}, "after": {"eV_against_the_top_on_the_structures_mesh": -0.39, "parting_C6–H7_Å": 2.65, "bonded": "N to 1 Si (×2); C to 1 Co and 1 Si; H to 1 Si"}}, "at_the_top": {"bonds_to_the_slab_Å": {"N5–Si(s)": [1.81], "C6–Co(s)": [1.96], "C6–Si(s)": [2.41], "H7–Si(s)": [1.63], "N11–Si(s)": [2.07]}, "own_bonds_Å": {"C1–N5": 1.45, "N5–C6": 1.37, "C6–C8": 1.52, "C8–N11": 1.5, "N11–C12": 1.49, "N11–C16": 1.48}, "bader_charge_e": -1.21, "bader_charges_e": {"C1": 0.34, "N5": -1.39, "C6": 0.22, "C8": 0.28, "N11": -1.1, "C12": 0.27, "C16": 0.28}, "work_function_eV": {"clean": 5.15, "with_it": 3.55}, "d_band_centre_of_the_bonded_atoms_when_clean_eV": -1.26, "largest_move_of_a_slab_atom_Å": 0.11, "wavenumbers_cm-1": "803i 87 93 103 133 159 189 217 245 257 274 303 333 346 428 441 479 624 675 801 878 883 956 986 1009 1051 1076 1079 1125 1151 1166 1221 1240 1307 1324 1385 1400 1406 1420 1422 1424 1434 1441 1444 1452 1559 2904 2909 2926 2931 2956 2965 3009 3012 3020 3042 3053", "structure_Å": "C1 0.00 0.00 2.93; H2 -1.00 -0.36 3.24; H3 0.73 -0.27 3.71; H4 -0.04 1.10 2.85; N5 0.36 -0.54 1.63; C6 0.43 -1.87 1.31; H7 -1.01 -2.47 1.53; C8 1.01 -2.87 2.29; H9 0.60 -3.87 2.07; H10 0.81 -2.64 3.35; N11 2.49 -2.95 2.09; C12 3.17 -1.75 2.64; H13 2.99 -1.70 3.73; H14 2.79 -0.85 2.15; H15 4.25 -1.83 2.44; C16 3.05 -4.16 2.74; H17 2.92 -4.08 3.84; H18 4.12 -4.23 2.50; H19 2.54 -5.05 2.36; Si(s) 0.63 0.28 0.04; Co(s) 0.73 -2.01 -0.62; Si(s) -1.26 -3.01 0.01; Si(s) 2.66 -3.04 0.02"}}, "notes": ["No barrier was sought between the gas and its adsorbed state."], "run_times": ["a search for a fragment's poses with the learned potential PET-MAD (127 atoms): 1,307 s on 16 vCPUs (AMD EPYC).", "a search for a step's saddles with the learned potential PET-MAD (127 atoms): 672 s on 16 vCPUs (AMD EPYC).", "rev-vdW-DF2 search for a saddle and its ends in our DFT code, with the learned potential PET-MAD choosing the steps (127 atoms): 819 s on 16 vCPUs (Intel Xeon).", "rev-vdW-DF2 relaxation of a slab in our DFT code (108 atoms): 32 s on 16 vCPUs (AMD EPYC).", "rev-vdW-DF2 single point on a slab in our DFT code, with a search for lower electronic states, 3 runs (108 to 127 atoms): 19 to 1,077 s each on 16 vCPUs (AMD EPYC, Intel Xeon).", "r²SCAN+rVV10 single point on a slab in our DFT code, with a search for lower electronic states, 2 runs (108 to 127 atoms): 115 to 2,007 s each on 16 vCPUs (AMD EPYC, Intel Xeon).", "optB88-vdW single point on a slab in our DFT code, with a search for lower electronic states, 2 runs (108 to 127 atoms): 45 to 121 s each on 16 vCPUs (AMD EPYC, Intel Xeon).", "RPBE single point on a slab in our DFT code, with a search for lower electronic states, 2 runs (108 to 127 atoms): 34 to 131 s each on 16 vCPUs (AMD EPYC, Intel Xeon).", "searches for saddles and their ends with a learned potential, and not DFT (127 atoms): 16 s on one shared H100.", "rev-vdW-DF2 force constants of an adsorbate by finite differences in our DFT code, 4 runs (127 atoms): 351 to 1,502 s each on 16 vCPUs (AMD EPYC, Intel Xeon)."]}